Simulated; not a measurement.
{"formula": "MnAgZn4", "space_group": "P4/mmm", "property": "electric field gradients and quadrupole couplings", "method": {"name": "r²SCAN", "program": "dft", "known_error": "In our tests on 74 crystals, none a known magnet or with a U, 83 quadrupole couplings lay typically 10% from the measured ones, but small ones can be far off, and in four salts with nearly degenerate d orbitals Fe's Mössbauer splittings were mostly 1.6 to 3 times too large."}, "notes": ["The gradients are for atoms at rest. Vzz is the tensor's principal value of largest size. A coupling is the size of eQVzz/h, for the isotope's tabulated quadrupole moment Q (Stone, IAEA, INDC(NDS)-0833, 2021). A site's number counts its element's sites in the structure's order.", "The gradients are those of the magnetic state, whose order, uneven filling of the orbitals or slight distortion can give a site a gradient or an asymmetry that the structure's symmetry forbids. Where it makes a site's atoms differ, the largest is given. An NQR line leaves out the hyperfine field of that order, which would split it.", "The remaining notes are on the crystal's structure and ground state.", "r²SCAN can give a metal moments that are too large, or that the real one lacks, and can choose the wrong order."], "caution": "Some of these results are doubtful; see the notes after them.", "values": {"sites": {"Mn": {"Vzz_1e21_V_per_m2": 0.91, "asymmetry": 0.0, "Vzz_axis": "along c", "isotope": "55Mn", "quadrupole_coupling_size_MHz": 7.23, "highest_NQR_line_MHz": 2.17}, "Ag": {"Vzz_1e21_V_per_m2": 3.43, "asymmetry": 0.0}, "Zn1": {"Vzz_1e21_V_per_m2": -0.03}, "Zn2": {"Vzz_1e21_V_per_m2": -0.66, "asymmetry": 0.0, "isotope": "67Zn", "quadrupole_coupling_size_MHz": 1.93, "highest_NQR_line_MHz": 0.58}}}, "structure": {"cell": {"a": 2.838, "c": 10.904}, "sites": [["Mn", "1a", 0, 0, 0], ["Ag", "1d", 0.5, 0.5, 0.5], ["Zn", "2g", 0, 0, 0.3231], ["Zn", "2h", 0.5, 0.5, 0.165]], "relaxed_in": "r²SCAN", "starting_structure": "a calculated one from the Alexandria database"}, "ground_state": {"method": "r²SCAN", "program": "dft", "energy_above_hull_meV_per_atom": 36, "magnetic_order": "antiferromagnetic", "kind_of_order_is_decided_in_this_method": false}, "notes_on_the_results": {"notes": ["By Löwdin's projections, Mn's d orbitals hold 5.75 electrons, and dxy + dx²−y² − (dxz + dyz)/2 − dz² is −0.07, with z along the axis of Vzz. These counts move charge from anions to cations, so they compare only between sites with like neighbours, and to about 0.03 electron. A positive imbalance makes Vzz more positive, but uneven p orbitals, which aren't counted, often outweigh it.", "At Ag, Zn1 and Zn2, a coarser mesh of k-points may change the gradient by up to a quarter, or by 0.04 × 10²¹ V/m² where it is small.", "At Zn1 the asymmetry comes out as 0.00, and 67Zn's coupling and highest NQR line as 0.093 and 0.028 MHz. Only Vzz is given as a value, and it shows only that the gradient is near zero, since in a metal so small a one may be mostly the k-mesh's noise.", "The remaining notes are on the crystal's structure and ground state.", "The magnetic order is undecided, since the lowest states are too close to rank with confidence."]}, "run_times": {"this_property": ["r²SCAN single point with electric field gradients, 2 runs (12 atoms, spin-polarised): 21 s (576 k-points) and 43 s (968 k-points) on 16 vCPUs (AMD EPYC).", "r²SCAN single point (12 atoms, 576 k-points, spin-polarised): 23 s on 16 vCPUs (AMD EPYC).", "Together these used 23 vCPU-minutes."]}}